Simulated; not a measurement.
{"formula": "C16H14O2", "space_group": "P2_1", "property": "electric field gradients and quadrupole couplings", "method": {"name": "r²SCAN+rVV10", "program": "dft", "known_error": "In our tests on 74 crystals, 83 quadrupole couplings of various elements lay typically 10% from the measured ones, and within 25% four times in five, though small ones can be far off."}, "notes": ["The gradients are for atoms at rest. Vzz is the tensor's principal value of largest size. A coupling is the size of eQVzz/h, for the isotope's tabulated quadrupole moment Q (Stone, IAEA, INDC(NDS)-0833, 2021). A site's number counts its element's sites in the structure's order.", "Our tests had no ²H. Where water or a CH₃, NH₃ or NH₄ group turns, a measured coupling is an average, and can be far smaller.", "The remaining notes are on the crystal's structure and ground state.", "In a crystal of molecules, the gap in r²SCAN+rVV10 was typically 35 to 45% narrower than by G₀W₀ in our tests."], "structure": {"cell": {"a": 5.868, "b": 7.526, "c": 13.321, "beta": 95.83}, "sites": [["C", "2a", 0.0054, 0, 0.0642], ["C", "2a", 0.0169, 0.6014, 0.7616], ["C", "2a", 0.0053, 0.3734, 0.4747], ["C", "2a", 0.0688, 0.7939, 0.6166], ["C", "2a", 0.082, 0.1933, 0.3318], ["C", "2a", 0.1067, 0.0961, 0.1474], ["C", "2a", 0.0995, 0.9986, 0.9738], ["C", "2a", 0.1846, 0.6681, 0.285], ["C", "2a", 0.2303, 0.3501, 0.5169], ["C", "2a", 0.3072, 0.1916, 0.1361], ["C", "2a", 0.3001, 0.0951, 0.9634], ["C", "2a", 0.309, 0.1727, 0.3732], ["C", "2a", 0.3812, 0.2495, 0.4661], ["C", "2a", 0.4052, 0.1907, 0.0454], ["C", "2a", 0.3934, 0.6773, 0.255], ["C", "2a", 0.438, 0.7043, 0.1482], ["H", "2a", 0.0202, 0.9259, 0.9093], ["H", "2a", 0.1118, 0.9535, 0.4865], ["H", "2a", 0.0317, 0.675, 0.2318], ["H", "2a", 0.152, 0.4289, 0.9278], ["H", "2a", 0.1581, 0.6543, 0.3639], ["H", "2a", 0.2441, 0.8096, 0.6497], ["H", "2a", 0.2851, 0.4101, 0.5894], ["H", "2a", 0.286, 0.6744, 0.0965], ["H", "2a", 0.3873, 0.2714, 0.1974], ["H", "2a", 0.4266, 0.0924, 0.3346], ["H", "2a", 0.4552, 0.1707, 0.6907], ["H", "2a", 0.4393, 0.7651, 0.9608], ["H", "2a", 0.4444, 0.7288, 0.5006], ["H", "2a", 0.492, 0.8415, 0.1361], ["O", "2a", 0.2089, 0.5349, 0.7623], ["O", "2a", 0.3761, 0.0879, 0.8715]], "relaxed_in": "r²SCAN+rVV10", "starting_structure": "a measured one from the Crystallography Open Database"}, "values": {"sites": {"C1": {"Vzz_1e21_V_per_m2": 3.59, "asymmetry": 0.07}, "C2": {"Vzz_1e21_V_per_m2": 4.59, "asymmetry": 0.16}, "C3": {"Vzz_1e21_V_per_m2": 3.18, "asymmetry": 0.05}, "C4": {"Vzz_1e21_V_per_m2": 3.2, "asymmetry": 0.15}, "C5": {"Vzz_1e21_V_per_m2": 2.5, "asymmetry": 0.36}, "C6": {"Vzz_1e21_V_per_m2": 1.82, "asymmetry": 0.44}, "C7": {"Vzz_1e21_V_per_m2": 2.25, "asymmetry": 0.35}, "C8": {"Vzz_1e21_V_per_m2": 3.1, "asymmetry": 0.33}, "C9": {"Vzz_1e21_V_per_m2": 3.38, "asymmetry": 0.04}, "C10": {"Vzz_1e21_V_per_m2": 3.58, "asymmetry": 0.05}, "C11": {"Vzz_1e21_V_per_m2": -3.74, "asymmetry": 0.14}, "C12": {"Vzz_1e21_V_per_m2": 3.07, "asymmetry": 0.11}, "C13": {"Vzz_1e21_V_per_m2": 3.0, "asymmetry": 0.12}, "C14": {"Vzz_1e21_V_per_m2": 1.98, "asymmetry": 0.29}, "C15": {"Vzz_1e21_V_per_m2": 2.77, "asymmetry": 0.69}, "C16": {"Vzz_1e21_V_per_m2": 4.68, "asymmetry": 0.13}, "H1": {"Vzz_1e21_V_per_m2": 2.87, "asymmetry": 0.06, "isotope": "2H", "quadrupole_coupling_size_MHz": 0.198, "highest_NQR_line_MHz": 0.152}, "H2": {"Vzz_1e21_V_per_m2": 2.85, "asymmetry": 0.05, "isotope": "2H", "quadrupole_coupling_size_MHz": 0.197, "highest_NQR_line_MHz": 0.151}, "H3": {"Vzz_1e21_V_per_m2": 2.85, "asymmetry": 0.05, "isotope": "2H", "quadrupole_coupling_size_MHz": 0.197, "highest_NQR_line_MHz": 0.15}, "H4": {"Vzz_1e21_V_per_m2": 2.89, "asymmetry": 0.03, "isotope": "2H", "quadrupole_coupling_size_MHz": 0.2, "highest_NQR_line_MHz": 0.151}, "H5": {"Vzz_1e21_V_per_m2": 2.92, "asymmetry": 0.05, "isotope": "2H", "quadrupole_coupling_size_MHz": 0.202, "highest_NQR_line_MHz": 0.154}, "H6": {"Vzz_1e21_V_per_m2": 2.87, "asymmetry": 0.06, "isotope": "2H", "quadrupole_coupling_size_MHz": 0.198, "highest_NQR_line_MHz": 0.151}, "H7": {"Vzz_1e21_V_per_m2": 2.79, "asymmetry": 0.05, "isotope": "2H", "quadrupole_coupling_size_MHz": 0.193, "highest_NQR_line_MHz": 0.147}, "H8": {"Vzz_1e21_V_per_m2": 2.64, "asymmetry": 0.07, "isotope": "2H", "quadrupole_coupling_size_MHz": 0.182, "highest_NQR_line_MHz": 0.14}, "H9": {"Vzz_1e21_V_per_m2": 2.85, "asymmetry": 0.05, "isotope": "2H", "quadrupole_coupling_size_MHz": 0.197, "highest_NQR_line_MHz": 0.151}, "H10": {"Vzz_1e21_V_per_m2": 2.78, "asymmetry": 0.06, "isotope": "2H", "quadrupole_coupling_size_MHz": 0.192, "highest_NQR_line_MHz": 0.147}, "H11": {"Vzz_1e21_V_per_m2": 2.83, "asymmetry": 0.06, "isotope": "2H", "quadrupole_coupling_size_MHz": 0.196, "highest_NQR_line_MHz": 0.149}, "H12": {"Vzz_1e21_V_per_m2": 2.91, "asymmetry": 0.08, "isotope": "2H", "quadrupole_coupling_size_MHz": 0.201, "highest_NQR_line_MHz": 0.155}, "H13": {"Vzz_1e21_V_per_m2": 2.88, "asymmetry": 0.06, "isotope": "2H", "quadrupole_coupling_size_MHz": 0.199, "highest_NQR_line_MHz": 0.152}, "H14": {"Vzz_1e21_V_per_m2": 2.56, "asymmetry": 0.09, "isotope": "2H", "quadrupole_coupling_size_MHz": 0.177, "highest_NQR_line_MHz": 0.137}, "O1": {"Vzz_1e21_V_per_m2": -17.6, "asymmetry": 0.17, "Vzz_axis": "at 89° to its shortest bond (to C)", "isotope": "17O", "quadrupole_coupling_size_MHz": 10.9, "highest_NQR_line_MHz": 3.25}, "O2": {"Vzz_1e21_V_per_m2": 16.6, "asymmetry": 0.63, "Vzz_axis": "at 30° to its shortest bond (to C)", "isotope": "17O", "quadrupole_coupling_size_MHz": 10.3, "highest_NQR_line_MHz": 2.88}}}, "ground_state": {"method": "r²SCAN+rVV10", "program": "dft", "energy_above_hull_meV_per_atom": 210, "magnetic_order": "none"}, "notes_on_the_results": {"notes": ["By Löwdin's projections, O1's p orbital along the axis of Vzz holds 1.85 electrons, and the two across it 1.45 each on average; O2's p orbital along the axis of Vzz holds 1.26 electrons, and the two across it 1.72 each on average. These counts move charge from anions to cations, so they compare only between sites with like neighbours, and to about 0.03 electron. In our tests such counts followed large changes of a gradient, but not always those of about 10%.", "The remaining notes are on the crystal's structure and ground state.", "Its volume ends 9% smaller than in the measured structure from which it began. The calculation leaves out thermal and zero-point expansion."]}, "run_times": {"this_property": ["r²SCAN+rVV10 single point with electric field gradients (64 atoms, 72 k-points): 26 s on 16 vCPUs (AMD EPYC).", "r²SCAN+rVV10 single point (64 atoms, 72 k-points): 39 s on 16 vCPUs (AMD EPYC).", "Together these used 17 vCPU-minutes."]}}